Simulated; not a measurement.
{"formula": "Cs2Ba2USe6", "space_group": "C2/m", "property": "electric field gradients and quadrupole couplings", "method": {"name": "r²SCAN+rVV10", "program": "dft", "known_error": "In our tests on 74 crystals, 83 quadrupole couplings of various elements lay typically 10% from the measured ones, and within 25% four times in five, though small ones can be far off."}, "notes": ["The gradients are for atoms at rest. Vzz is the tensor's principal value of largest size. A coupling is the size of eQVzz/h, for the isotope's tabulated quadrupole moment Q (Stone, IAEA, INDC(NDS)-0833, 2021). A site's number counts its element's sites in the structure's order. The gradients are calculated with harder PAW data than usual, which can change the gradients at elements other than U by about a tenth.", "Spin–orbit coupling is left out, which can move the gradients at and beside U. In our tests it moved some heavy elements' by next to nothing, and Bi's in Bi₂Se₃ by over half.", "The remaining notes are on the crystal's structure and ground state.", "With spin–orbit coupling a gap in r²SCAN+rVV10 is usually too narrow, so it needn't be nearer the real one than the gap without."], "caution": "The crystal's structure or ground state is in some doubt; see the notes after the results.", "values": {"sites": {"Cs": {"Vzz_1e21_V_per_m2": -6.71, "asymmetry": 0.63, "isotope": "133Cs", "quadrupole_coupling_size_MHz": 0.557, "highest_NQR_line_MHz": 0.114}, "Ba": {"Vzz_1e21_V_per_m2": 6.11, "asymmetry": 0.28, "isotope": "137Ba", "quadrupole_coupling_size_MHz": 34.9, "highest_NQR_line_MHz": 17.7}, "U": {"Vzz_1e21_V_per_m2": 1.25, "asymmetry": 0.78, "Vzz_axis": "at 50° to its shortest bond (to Se)"}, "Se1": {"Vzz_1e21_V_per_m2": 3.02, "asymmetry": 0.22}, "Se2": {"Vzz_1e21_V_per_m2": 3.13, "asymmetry": 0.25}}}, "structure": {"cell": {"a": 7.98, "b": 13.345, "c": 8.664, "beta": 108.44}, "sites": [["Cs", "4g", 0, 0.1809, 0], ["Ba", "4h", 0, 0.3367, 0.5], ["U", "2c", 0, 0, 0.5], ["Se", "4i", 0.2077, 0, 0.3069], ["Se", "8j", 0.2075, 0.1425, 0.6901]], "relaxed_in": "r²SCAN+rVV10", "starting_structure": "a calculated one from the Alexandria database"}, "ground_state": {"method": "r²SCAN+rVV10", "program": "dft", "energy_above_hull_meV_per_atom": 72, "magnetic_order": "none"}, "notes_on_the_results": {"notes": ["The remaining notes are on the crystal's structure and ground state.", "At its size, the gap in r²SCAN+rVV10 is typically 20 to 40% too narrow, by our tests, and can be under half the real one."]}, "run_times": {"this_property": ["r²SCAN+rVV10 single point with electric field gradients (11 atoms, 100 k-points, 800 eV cutoff): 47 s on 16 vCPUs (AMD EPYC)."]}}